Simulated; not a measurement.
{"formula": "RbGdP4O12", "space_group": "P2_1/c", "property": "orbital make-up of the electronic states", "method": {"name": "r²SCAN, with Löwdin's projections of the states", "program": "our DFT code", "known_error": "In our tests on 61 crystals, our DFT code and VASP agreed within 0.05 eV on a centre and 1 point on a share nine times in ten, but another choice of orbitals often changes a share by 10 to 60% of itself, and typically moves a centre by 0.1 eV, or by 0.3 for an early metal's d and 0.7 for a metal's p."}, "notes": ["Our DFT code projects the states on free atoms' orbitals, made orthogonal by Löwdin's method, and our own script averages over energy, so counts and shares are approximate.", "A shell's centre is the mean energy of the middle 80% of its filled states, over all its element's atoms, and its marks are the means around their 10% and 90% points. Its count includes its share of the bonds, so a formally empty shell has one too.", "What a shell has below the lowest energy that is counted, as in the 2s bands of N, O and F, is left out, so its count can be short.", "r²SCAN puts Gd's filled 4f states about 3 eV too high, and its empty ones too low.", "Energies are from the valence-band top, and states are counted down to −12 eV, or −17 for Rb 4p. A shell may have gaps between its marks, so its centre is a mean and needn't be a level. Weight in a distant band can pull a mark far out, and the centre too.", "The shares of the highest filled and the lowest empty state are means over any states that are degenerate with them. Those within 0.3 eV can differ, since a flatter band nearby can outweigh that state.", "The rest of the states lies in shells that aren't named, such as most elements' outer s, or in no orbital, as between the atoms. Most metals' empty p shells aren't projected on, so their neighbours' counts and shares take in part of that weight.", "The d shell of Gd is wide enough to take in part of the neighbours' states, so its weight in the filled states can be too high.", "These states are calculated without spin–orbit coupling, which would split Gd 4f and Rb 4p.", "The remaining notes are on the crystal's structure and ground state.", "The gap in r²SCAN is typically 20 to 30% too narrow, by our tests.", "r²SCAN can choose the wrong magnetic order, or give one to a crystal that really has none."], "caution": "The crystal's structure or ground state is in some doubt; see the notes after the results.", "values": {"filled_shells": {"Rb 4p": {"electrons_per_atom": 6.0, "centre_eV": -8.07, "lower_mark_eV": -8.1, "upper_mark_eV": -7.9}, "Gd 5d": {"electrons_per_atom": 1.1, "centre_eV": -3.38, "lower_mark_eV": -5.8, "upper_mark_eV": -0.9}, "Gd 4f": {"electrons_per_atom": 7.0, "centre_eV": -1.77, "lower_mark_eV": -2.1, "upper_mark_eV": -1.3}, "P 3p": {"electrons_per_atom": 1.1, "centre_eV": -5.4, "lower_mark_eV": -9.8, "upper_mark_eV": -1.7}, "O 2p": {"electrons_per_atom": 5.0, "centre_eV": -2.63, "lower_mark_eV": -6.8, "upper_mark_eV": -0.4}}, "shares_within_0.3_eV_of_the_valence_band_top_percent": {"O 2p": 96, "Gd 4f": 1, "P 3p": 1, "the rest": 2}, "shares_within_0.3_eV_of_the_conduction_band_bottom_percent": {"Gd 4f": 98, "O 2p": 1, "the rest": 1}, "shares_of_the_highest_filled_state_percent": {"O 2p": 96, "Gd 4f": 2, "P 3p": 1, "the rest": 2}, "shares_of_the_lowest_empty_state_percent": {"Gd 4f": 98, "the rest": 1}, "other_spins_edge_below_the_valence_band_top_eV": 0.03, "other_spins_edge_above_the_conduction_band_bottom_eV": 0.97, "top_and_bottom_have_opposite_spins": true}, "structure": {"cell": {"a": 10.383, "b": 8.962, "c": 12.834, "beta": 124.71}, "sites": [["Rb", "4e", 0.2387, 0.0664, 0.0434], ["Gd", "4e", 0.3159, 0.7273, 0.8167], ["P", "4e", 0.0246, 0.0253, 0.2768], ["P", "4e", 0.1979, 0.6068, 0.0225], ["P", "4e", 0.3228, 0.172, 0.363], ["P", "4e", 0.3864, 0.0941, 0.7408], ["O", "4e", 0.0382, 0.5462, 0.8979], ["O", "4e", 0.0694, 0.5853, 0.7156], ["O", "4e", 0.1334, 0.5937, 0.3043], ["O", "4e", 0.154, 0.1558, 0.3401], ["O", "4e", 0.1614, 0.7092, 0.0938], ["O", "4e", 0.2647, 0.0496, 0.5958], ["O", "4e", 0.2761, 0.208, 0.7534], ["O", "4e", 0.2997, 0.6618, 0.9838], ["O", "4e", 0.3675, 0.0317, 0.3293], ["O", "4e", 0.4244, 0.5378, 0.3241], ["O", "4e", 0.4267, 0.2422, 0.4897], ["O", "4e", 0.482, 0.6798, 0.745]], "relaxed_in": "r²SCAN", "starting_structure": "a measured one from the Crystallography Open Database"}, "ground_state": {"method": "r²SCAN", "program": "our DFT code", "energy_above_hull_meV_per_atom": 0, "magnetic_order": "ferromagnetic", "kind_of_order_is_decided_in_this_method": false}, "notes_on_the_results": {"notes": ["The highest energy at which Rb 4p holds most of the states is −7.94 eV, and the next band begins 0.15 eV above that.", "The remaining notes are on the crystal's structure and ground state.", "The magnetic order is undecided, since the lowest states are too close to rank with confidence."]}, "run_times": {"this_property": ["Our DFT code, r²SCAN single point with density of states (72 atoms, 3×3×3 k-mesh, 252-point k-mesh for the density of states, spin-polarised): 13 min on 16 vCPUs (Intel Xeon)."]}}